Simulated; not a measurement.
{"formula": "LaRh2GaAs", "space_group": "P4/nmm", "property": "optical response and colour of a metal", "method": {"name": "r²SCAN", "program": "dft", "known_error": "In our tests on 21 metals, its reflectance near 633 nm missed the measured one by 4 percentage points in the median, but by 19 to 28 in copper, TiN and AuAl₂, and in an earlier test by 38 in VN."}, "notes": ["The spectrum is that of independent particles, without local fields or spin–orbit coupling. The free electrons' damping isn't calculated, but taken as 0.1 eV. The transitions between bands are smeared by 0.1 eV, and their lifetimes, which would smooth peaks and dips, are left out.", "A reflectance is a flat surface's at normal incidence, and the colour is that of its mirror reflection in daylight. They and ε are means over polarisations. The film is free-standing and has that mean ε, and the sunlight is AM1.5G. The sphere is far smaller than the wavelength, and a value for a range is a mean over photon energy. The dip is the lowest clear local minimum from 390 to 750 nm, and its place is only rough.", "r²SCAN misplaces the f levels of La, so the transitions from or to them are unreliable.", "The lowest plasmon is taken as the first energy at which ε₁ rises through zero with an ε₂ under 2, or under 5 if that zero is sharp. The strongest peak of energy loss can lie far higher. Over 8 eV ε₁ often grazes zero, so the plasmon can be many eV wide, and another zero could have counted. Its energy hasn't been tested against measurement."], "structure": {"origin_choice": 2, "cell": {"a": 4.201, "c": 10.493}, "sites": [["La", "2c", 0.25, 0.25, 0.2514], ["Rh", "2a", 0.75, 0.25, 0], ["Rh", "2c", 0.25, 0.25, 0.6352], ["Ga", "2b", 0.75, 0.25, 0.5], ["As", "2c", 0.25, 0.25, 0.8677]], "relaxed_in": "r²SCAN", "starting_structure": "a calculated one from the Open Quantum Materials Database"}, "values": {"unscreened_plasma_energy_of_free_electrons_eV": 3.91, "least_unscreened_plasma_energy_over_polarisations_eV": 3.49, "polarisation_of_plasmon_and_onset": "across c", "lowest_plasmon_eV": 14.05, "interband_onset_eV": null, "reflectance_percent": {"450 nm": 47, "550 nm": 44, "633 nm": 47, "650 nm": 48}, "permittivity_at_633_nm": {"ε1": 0.55, "ε2": 14}, "dip_in_reflectance": {"wavelength_nm": 580, "reflectance_percent": 42}, "interband_ε2": {"0.5 eV": 71, "0.75 eV": 31, "1 eV": 17, "1.25 eV": 16, "1.5 eV": 19, "2 eV": 13, "3 eV": 13, "5 eV": 8.0}, "colour_CIELAB": {"L*": 73, "a*": 1, "b*": -2, "C*": 2}, "sunlight_absorbed_by_an_opaque_piece_percent": 45, "daylight_through_a_10_nm_film_percent": 32, "width_of_hyperbolic_range_eV": 0.0, "absorption_of_a_small_sphere_in_water_um2_per_um3": {"400 to 700 nm": 17, "700 to 1350 nm": 7.4}, "mean_interband_ε2_from_800_to_2500_nm": 26}, "ground_state": {"method": "r²SCAN", "program": "dft", "energy_above_hull_meV_per_atom": 75, "magnetic_order": "none"}, "notes_on_the_results": {"notes": ["The free electrons' plasma energy is 3.91 eV (4.1 across c and 3.5 along c). The plasmon is given for light polarised across c, where the crystal conducts best. That polarisation's ε₁ first rises through zero at 1.20 eV, but with an ε₂ of 15 that is too damped to count as a plasmon. The lowest zero that is sharp, or has little loss, is the plasmon at 14.05 eV.", "For light polarised across c, the ε₂ of the transitions between bands is already over 1 at 0.3 eV, the lowest energy that is looked at, so no onset is given. A clear window, in which it stays under 1 just above the plasmon, is looked for only where the plasmon lies under 5 eV.", "At 633 nm, by axis, ε is 1.8 + 16i across c and −1.9 + 9.7i along c.", "The absorption of a small sphere of it in water has no strong, clear peak between 0.5 and 5 eV, but rises to 52 μm² per μm³ by 5 eV. The sphere's plasmon needs ε₁ near −3.5 and a small ε₂.", "From 6.69 eV to 7.75 eV, ε₁ is negative for one polarisation and positive for another, and that is the widest of several such stretches. But to count as hyperbolic it has to be larger in size than ε₂ in both, and no such range is 0.05 eV wide. Within that stretch it comes nearest at 7.12 eV, where ε is 1.1 + 6.5i across c and −1.2 + 6.5i along c."]}, "run_times": {"this_property": ["r²SCAN single point with independent-particle optics (10 atoms, 300 k-points, 75-point k-mesh for the optics, 175 bands, k·p interpolation between the k-points): 1.7 min on 4 vCPUs (AMD EPYC)."]}}